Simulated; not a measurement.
{"formula": "Cs3NaHg2F9", "space_group": "P-3m1", "property": "band gap", "method": {"name": "HSE06, without phonons or spin–orbit coupling", "program": "dft", "known_error": "In our tests HSE06 and r²SCAN disagreed on which magnets are half-metals, as on Co₂MnSi and Co₂FeSi, and we have no test of one spin's gap against measurement."}, "notes": ["HSE06 exaggerates a metal's splitting of the spins, and can make a half-metal of one that really has no such gap, or no moments.", "The calculation keeps the crystal's symmetry, so it could miss a gap that needs orbitals or charges to order, or atoms to pair.", "The remaining notes are on the crystal's structure and ground state.", "Without a U, r²SCAN can turn an insulating oxide or halide with moments into a metal.", "r²SCAN can give a metal moments that are too large, or that the real one lacks, and can choose the wrong order."], "caution": "The crystal's structure or ground state is in some doubt; see the notes after the results.", "values": {"band_gap_eV": 0.0, "gap_of_one_spin_eV": 4.53, "sizes_of_the_largest_moments_within_atomic_spheres_μB": {"Hg": 0.16, "F": 0.12}}, "structure": {"cell": {"a": 6.373, "c": 7.812}, "sites": [["Cs", "1a", 0, 0, 0], ["Cs", "2d", "1/3", "2/3", 0.3445], ["Na", "1b", 0, 0, 0.5], ["Hg", "2d", "1/3", "2/3", 0.83], ["F", "3e", 0.5, 0, 0], ["F", "6i", 0.1675, 0.8325, 0.6739]], "relaxed_in": "r²SCAN", "starting_structure": "a calculated one from the Alexandria database"}, "ground_state": {"method": "r²SCAN", "program": "dft", "energy_above_hull_meV_per_atom": 0, "band_gap_eV": 0.0, "band_gap_with_spin_orbit_eV": 0.0, "magnetic_order": "ferromagnetic", "kind_of_order_is_decided_in_this_method": false}, "notes_on_the_results": {"notes": ["It is a half-metal in HSE06: the majority spin has a gap of 4.53 eV, with the Fermi level about 0.8 eV above the gap's lower edge.", "In r²SCAN it is a half-metal too.", "The remaining notes are on the crystal's structure and ground state.", "The magnetic order is undecided, since the lowest states are too close to rank with confidence.", "The Hg ions lie on a symmetry axis and, by a rough count from the net moment, may have their d level partly filled, and no run started from a Jahn–Teller distortion that alternates from ion to ion. So r²SCAN could have missed a gap that needs such a distortion, or an order of the orbitals or charges.", "The ground state's Fermi level lies about 0.2 eV below a gap of about 2.8 eV, with 1 hole between them for every 15 atoms."]}, "run_times": {"this_property": ["HSE06 single point with band energies (15 atoms, 72 k-points, bands at 1 k-point, spin-polarised): 46 s on 16 vCPUs (Intel Xeon)."]}}